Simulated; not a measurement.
{"material": "Pnma PtGe(011) on R-3m PdCoO₂(01-15)", "family": "joints between two conductors", "design": {"substrate": "PdCoO2", "film": "PtGe", "fit": 1}, "method": "One abrupt interface between two stoichiometric slabs in vacuum, at 0 K, with the film strained to the substrate. Indices are on the axes of each space group's standard setting. Each crystal was relaxed beforehand in r²SCAN+rVV10 in VASP. The learned potential PET-MAD ranked its faces and endings, and with D3 chose the arrangement, and but for magnetic metals and some other magnets set the film's thinning and inner displacements and each slab's far face, which DFT holds as they are. r²SCAN+rVV10 in our DFT code (PAW, 480 eV, dipole correction) relaxed up to 6 Å on each side of the interface, and the same atoms of each slab alone, for up to three pairs of endings. The values are those of the pair with the highest work of separation less the cost of its two cuts, which is the potential's less what the bare slabs gain in DFT.", "check_against_measurements": {"summary": "The works were compared with published values for 30 pairs. The 6 pairs of solid elements, whose values rest on estimated surface energies, were 0.27 J/m² off (root mean square), but the 24 of a metal on a carbide, nitride or boride, mostly measured as liquid drops and then raised by 28% (the median by which the solid metals' calculated surface energies exceed their liquids' measured surface tensions), were 1.3 J/m² too high on average, and their differences hardly beat predicting none (1.15 against 1.26 J/m²). The work functions of 41 faces, nearly all of elements, were 0.31 eV off, and 0.11 eV too low on average. Works between other compounds, and the distance, are unchecked. About a fifth of the library was added after this comparison: most of its magnets, ordered alloys and semimetals, every crystal of over 24 atoms, and those with Pr, Nd or a noble gas.", "properties": {"work of separation": {"bar": "missed, with an error in a change of 1.18 J/m², against a bar of 0.45 and 1.44 for predicting no change", "least_change_taken_as_resolved": "1.45 J/m²"}, "contact potential": {"bar": "missed, with an error in a change of 0.41 eV, against a bar of 0.30 and 0.82 for predicting no change", "least_change_taken_as_resolved": "0.45 eV"}}}, "warnings": ["Nothing tests how far the two crystals would react in time, or whether this interface could be grown. Other faces, endings or oxygen contents can give very different values."], "caution": "Some of these results are doubtful; see the notes after them.", "substrate": {"formula": "PdCoO2", "space_group": "R-3m", "lattice_lengths_A": [2.817, 2.817, 17.74], "face": "(01-15)", "cells_in_the_ending": 1, "outer_planes_before_relaxing": "Pd, CoO₂ at 1.0 Å, Pd at 2.0 Å, CoO₂ at 3.0 Å", "on_the_relaxed_bare_face": "each element's outermost atom lies at a depth of 0.0 Å for Pd, 0.7 Å for O and 0.9 Å for Co", "bare_work_function_eV": 4.31}, "film": {"formula": "PtGe", "space_group": "Pnma", "lattice_lengths_A": [5.757, 3.713, 6.092], "face": "(011)", "cells_in_the_ending": 1, "outer_planes_before_relaxing": "Ge₂, Pt₂ at 0.9 Å, Pt₂ at 1.3 Å, Ge₂ at 2.1 Å", "on_the_relaxed_bare_face": "each element's outermost atom lies at a depth of 0.0 Å for Ge and 1.1 Å for Pt", "note": "The lattice lengths are the unstrained crystal's, and the bare levels the strained film's.", "bare_work_function_eV": 4.91}, "fit": "2 cells of PtGe(011) on 4 of PdCoO₂(01-15), with [100] along [2-1-10], in 80.9 Å² and 160 atoms; the film is strained by +0.6% and −2.1% in the plane and +1.3% along its normal", "values": {"work_of_separation_J_per_m2": 2.26, "shortest_distance_across_A": 1.88, "contact_potential_eV": 0.6}, "standard_errors": {}, "definitions": {"work_of_separation_J_per_m2": "The energy to part the interface into two relaxed slabs, with the film still strained.", "shortest_distance_across_A": "The shortest distance between an atom of the substrate and one of the film.", "contact_potential_eV": "The film's work function less the substrate's, on the bare faces that join."}, "search": ["the learned potential PET-MAD, with D3's dispersion, relaxed 32 placings of 2 pairs of endings, and has a work of separation of 2.42 J/m² for this one", "PdCoO₂ ends, before relaxing and in one cell of its face, in Pd, CoO₂ at 1.0 Å, Pd at 2.0 Å, CoO₂ at 3.0 Å", "PtGe ends, before relaxing and in one cell of its face, in Ge₂, Pt₂ at 0.9 Å, Pt₂ at 1.3 Å, Ge₂ at 2.1 Å"], "other_endings": ["in the same DFT with PdCoO₂ ending in CoO₂, Pd at 1.1 Å, CoO₂ at 2.1 Å, which ranks 0.65 J/m² behind: contact potential −0.85 eV and work of separation 1.60 J/m², with a bare work function of 5.75 eV for PdCoO₂ and Ge–O nearest across (its joined cell's furthest atom, of Ge, moved 0.37 Å)"], "bonding": "shortest distance across 1.88 Å (Ge–O, the film's atom first); contacts within 1.17 times their covalent radii and 0.7 Å of both atoms' shortest: Ge–O 2.5 per nm² at 1.88–1.91 Å, Ge–Pd 4.9 per nm² at 2.29–2.41 Å, Ge–Co 2.5 per nm² at 2.35–2.36 Å, Pt–Pd 7.4 per nm² at 2.69–2.99 Å", "structure": {"cell_A": [[-5.634, 0.0, 0.0], [0.0, -14.353, 0.0], [0.0, 0.0, 38.4]], "symbols": "O Co O Pd O Co O Pd O Co O Pd O Co O Pd O Co O Pd O Co O Pd O Co O Pd O Co O Pd O Co O Pd O Co O Pd O Co O Pd O Co O Pd O Co O Pd O Co O Pd O Co O Pd O Co O Pd O Co O Pd O Co O Pd O Co O Pd O Co O Pd O Co O Pd O Co O Pd O Co O Pd O Co O Pd Ge Ge Pt Pt Pt Pt Ge Ge Ge Ge Pt Pt Pt Pt Ge Ge Ge Ge Pt Pt Pt Pt Ge Ge Ge Ge Pt Pt Pt Pt Ge Ge Ge Ge Pt Pt Pt Pt Ge Ge Ge Ge Pt Pt Pt Pt Ge Ge Ge Ge Pt Pt Pt Pt Ge Ge Ge Ge Pt Pt Pt Pt Ge Ge", "substrate_atoms": 96, "positions_from_the_learned_potential_A": [[-2.82, -2.41, 7.16], [-4.23, -1.24, 7.38], [-4.23, -7.18, 7.41], [-2.82, -3.98, 8.33], [-4.23, -1.0, 9.19], [-4.23, -6.93, 9.26], [-2.82, -5.68, 9.39], [-4.23, -2.65, 10.31], [-4.23, -6.78, 11.17], [-2.82, -5.55, 11.29], [-4.23, -4.29, 11.43], [-2.82, -1.25, 12.3], [-2.81, -5.39, 13.18], [-4.22, -4.14, 13.31], [-2.81, -2.89, 13.44], [-2.83, -7.04, 14.29], [-4.2, -3.99, 15.21], [-2.8, -2.73, 15.34], [-4.2, -1.48, 15.44], [-4.24, -5.68, 16.32], [-2.76, -2.58, 17.21], [-4.16, -1.33, 17.4], [-2.74, -0.08, 17.49], [-2.9, -4.48, 18.46], [-0.0, -2.41, 7.16], [-1.41, -1.24, 7.38], [-1.41, -7.18, 7.41], [-0.0, -3.98, 8.33], [-1.41, -1.0, 9.19], [-1.41, -6.93, 9.26], [-0.0, -5.68, 9.39], [-1.41, -2.65, 10.31], [-1.41, -6.78, 11.17], [-0.0, -5.55, 11.29], [-1.41, -4.29, 11.43], [-0.0, -1.25, 12.3], [-5.63, -5.39, 13.18], [-1.4, -4.14, 13.31], [-5.62, -2.89, 13.44], [-0.01, -7.03, 14.29], [-1.39, -3.98, 15.19], [-5.6, -2.74, 15.33], [-1.38, -1.49, 15.45], [-1.44, -5.64, 16.27], [-5.56, -2.57, 17.22], [-1.32, -1.33, 17.31], [-5.59, -0.13, 17.53], [-0.01, -4.34, 18.38], [-1.41, -9.59, 7.16], [-2.82, -8.42, 7.38], [-2.82, -0.0, 7.41], [-1.41, -11.15, 8.33], [-2.82, -8.17, 9.19], [-2.82, -14.11, 9.26], [-1.41, -12.86, 9.39], [-2.82, -9.82, 10.31], [-2.82, -13.96, 11.17], [-1.41, -12.72, 11.29], [-2.82, -11.47, 11.43], [-1.41, -8.43, 12.3], [-1.41, -12.58, 13.18], [-2.83, -11.32, 13.3], [-1.41, -10.08, 13.42], [-1.39, -14.21, 14.31], [-2.84, -11.16, 15.17], [-1.43, -9.92, 15.31], [-2.84, -8.67, 15.4], [-2.81, -12.82, 16.25], [-1.44, -9.72, 17.18], [-2.91, -8.53, 17.37], [-1.45, -7.29, 17.49], [-1.38, -11.48, 18.29], [-4.23, -9.59, 7.16], [-0.0, -8.42, 7.38], [-0.0, -0.0, 7.41], [-4.23, -11.15, 8.33], [-0.0, -8.17, 9.19], [-0.0, -14.11, 9.26], [-4.23, -12.86, 9.39], [-0.0, -9.82, 10.31], [-5.63, -13.96, 11.17], [-4.23, -12.72, 11.29], [-5.63, -11.47, 11.43], [-4.23, -8.43, 12.3], [-4.23, -12.57, 13.17], [-0.01, -11.33, 13.31], [-4.24, -10.08, 13.42], [-4.22, -14.22, 14.29], [-0.02, -11.19, 15.2], [-4.25, -9.93, 15.3], [-0.03, -8.68, 15.4], [-5.62, -12.89, 16.33], [-4.29, -9.78, 17.17], [-0.02, -8.5, 17.24], [-4.3, -7.3, 17.46], [-4.27, -11.63, 18.37], [-0.85, -13.76, 31.24], [-5.62, -2.99, 31.24], [-4.64, -12.3, 30.27], [-1.83, -1.53, 30.28], [-4.7, -0.91, 30.09], [-1.78, -11.68, 30.09], [-2.88, -13.78, 29.23], [-3.59, -3.02, 29.24], [-0.71, -1.27, 28.1], [-0.13, -12.03, 28.1], [-4.6, -14.1, 27.17], [-1.87, -3.33, 27.17], [-4.66, -2.79, 26.88], [-1.81, -13.55, 26.88], [-2.88, -1.29, 25.94], [-3.59, -12.06, 25.95], [-0.77, -3.19, 24.92], [-0.07, -13.96, 24.92], [-4.62, -1.71, 23.97], [-1.85, -12.47, 23.97], [-4.69, -11.92, 23.66], [-1.79, -1.14, 23.7], [-2.88, -3.23, 22.74], [-3.56, -13.99, 22.73], [-0.73, -12.34, 21.57], [-5.61, -1.55, 21.64], [-4.49, -10.69, 20.86], [-1.84, -0.17, 20.89], [-4.61, -13.78, 20.51], [-1.7, -3.08, 20.58], [-2.63, -13.26, 18.99], [-3.61, -1.72, 19.66], [-0.85, -6.58, 31.24], [-5.62, -10.17, 31.24], [-4.64, -5.12, 30.27], [-1.83, -8.71, 30.28], [-4.7, -8.09, 30.09], [-1.78, -4.5, 30.09], [-2.88, -6.61, 29.23], [-3.59, -10.19, 29.24], [-0.71, -8.44, 28.1], [-0.13, -4.85, 28.1], [-4.6, -6.92, 27.17], [-1.87, -10.51, 27.17], [-4.66, -9.96, 26.88], [-1.81, -6.38, 26.88], [-2.88, -8.47, 25.94], [-3.59, -4.88, 25.95], [-0.77, -10.37, 24.92], [-0.07, -6.78, 24.92], [-4.64, -8.87, 23.95], [-1.85, -5.28, 24.04], [-4.67, -4.73, 23.67], [-1.82, -8.29, 23.73], [-2.89, -10.41, 22.8], [-3.61, -6.79, 22.73], [-0.75, -5.07, 21.72], [-5.56, -8.64, 21.62], [-4.51, -3.68, 20.85], [-1.83, -7.24, 21.04], [-4.61, -6.56, 20.42], [-1.66, -10.23, 20.7], [-1.3, -6.16, 18.97], [-3.37, -8.73, 19.67]], "relaxed_positions_A": [[-2.82, -2.41, 7.16], [-4.23, -1.24, 7.38], [-4.23, -7.18, 7.41], [-2.82, -3.98, 8.33], [-4.23, -1.0, 9.19], [-4.23, -6.93, 9.26], [-2.82, -5.68, 9.39], [-4.23, -2.65, 10.31], [-4.23, -6.78, 11.17], [-2.82, -5.55, 11.29], [-4.23, -4.29, 11.43], [-2.82, -1.25, 12.3], [-2.82, -5.39, 13.18], [-4.22, -4.14, 13.31], [-2.81, -2.89, 13.43], [-2.84, -7.04, 14.29], [-4.21, -4.0, 15.21], [-2.81, -2.73, 15.33], [-4.21, -1.48, 15.43], [-4.27, -5.69, 16.33], [-2.79, -2.6, 17.2], [-4.19, -1.34, 17.4], [-2.75, -0.08, 17.5], [-2.94, -4.47, 18.42], [-0.0, -2.41, 7.16], [-1.41, -1.24, 7.38], [-1.41, -7.18, 7.41], [-0.0, -3.98, 8.33], [-1.41, -1.0, 9.19], [-1.41, -6.93, 9.26], [-0.0, -5.68, 9.39], [-1.41, -2.65, 10.31], [-1.41, -6.78, 11.17], [-0.0, -5.55, 11.29], [-1.41, -4.29, 11.43], [0.0, -1.25, 12.3], [-5.63, -5.39, 13.18], [-1.41, -4.14, 13.31], [-5.63, -2.89, 13.44], [-0.02, -7.02, 14.3], [-1.4, -3.98, 15.19], [-5.61, -2.73, 15.33], [-1.39, -1.49, 15.46], [-1.47, -5.65, 16.27], [-5.58, -2.57, 17.22], [-1.34, -1.34, 17.32], [-5.61, -0.14, 17.52], [-0.08, -4.37, 18.34], [-1.41, -9.59, 7.16], [-2.82, -8.42, 7.38], [-2.82, -0.0, 7.41], [-1.41, -11.15, 8.33], [-2.82, -8.17, 9.19], [-2.82, -14.11, 9.26], [-1.41, -12.86, 9.39], [-2.82, -9.82, 10.31], [-2.82, -13.96, 11.17], [-1.41, -12.72, 11.29], [-2.82, -11.47, 11.43], [-1.41, -8.43, 12.3], [-1.42, -12.58, 13.18], [-2.83, -11.32, 13.3], [-1.42, -10.07, 13.42], [-1.4, -14.21, 14.32], [-2.86, -11.17, 15.18], [-1.45, -9.91, 15.31], [-2.86, -8.66, 15.41], [-2.82, -12.83, 16.25], [-1.47, -9.73, 17.18], [-2.96, -8.54, 17.38], [-1.5, -7.29, 17.5], [-1.41, -11.5, 18.27], [-4.23, -9.59, 7.16], [-0.0, -8.42, 7.38], [-0.0, -0.0, 7.41], [-4.23, -11.15, 8.33], [-0.0, -8.17, 9.19], [-0.0, -14.11, 9.26], [-4.23, -12.86, 9.39], [-0.0, -9.82, 10.31], [-5.63, -13.96, 11.17], [-4.23, -12.72, 11.29], [-5.63, -11.47, 11.43], [-4.23, -8.43, 12.3], [-4.24, -12.57, 13.18], [-0.02, -11.33, 13.31], [-4.24, -10.07, 13.41], [-4.22, -14.22, 14.29], [-0.04, -11.2, 15.2], [-4.27, -9.92, 15.3], [-0.05, -8.67, 15.41], [-5.63, -12.9, 16.33], [-4.33, -9.79, 17.16], [-0.07, -8.5, 17.24], [-4.34, -7.31, 17.45], [-4.25, -11.63, 18.36], [-0.76, -13.88, 31.24], [-5.53, -3.11, 31.24], [-4.55, -12.42, 30.27], [-1.75, -1.65, 30.28], [-4.61, -1.03, 30.09], [-1.69, -11.79, 30.09], [-2.79, -13.9, 29.24], [-3.51, -3.13, 29.24], [-0.62, -1.38, 28.1], [-0.04, -12.15, 28.1], [-4.51, -14.22, 27.17], [-1.78, -3.45, 27.17], [-4.57, -2.91, 26.88], [-1.72, -13.67, 26.88], [-2.79, -1.41, 25.94], [-3.5, -12.18, 25.95], [-0.68, -3.31, 24.92], [0.02, -14.07, 24.92], [-4.56, -1.81, 23.96], [-1.73, -12.59, 23.97], [-4.58, -12.0, 23.69], [-1.73, -1.24, 23.7], [-2.8, -3.33, 22.72], [-3.48, -14.08, 22.76], [-0.72, -12.39, 21.54], [-5.57, -1.63, 21.61], [-4.44, -10.83, 20.92], [-1.78, -0.23, 20.87], [-4.54, -13.8, 20.57], [-1.69, -3.14, 20.54], [-2.63, -13.28, 19.02], [-3.6, -1.75, 19.65], [-0.76, -6.7, 31.24], [-5.53, -10.29, 31.24], [-4.55, -5.24, 30.27], [-1.75, -8.83, 30.28], [-4.61, -8.21, 30.09], [-1.69, -4.62, 30.09], [-2.79, -6.73, 29.24], [-3.51, -10.31, 29.24], [-0.62, -8.56, 28.1], [-0.04, -4.97, 28.1], [-4.51, -7.04, 27.17], [-1.78, -10.63, 27.17], [-4.57, -10.08, 26.88], [-1.72, -6.49, 26.88], [-2.79, -8.59, 25.94], [-3.5, -5.0, 25.95], [-0.68, -10.49, 24.92], [0.02, -6.9, 24.92], [-4.58, -8.97, 23.94], [-1.74, -5.41, 24.04], [-4.56, -4.79, 23.68], [-1.75, -8.39, 23.73], [-2.79, -10.52, 22.81], [-3.51, -6.87, 22.77], [-0.71, -5.12, 21.72], [-5.44, -8.72, 21.56], [-4.49, -3.76, 20.83], [-1.7, -7.32, 21.04], [-4.45, -6.59, 20.52], [-1.61, -10.26, 20.72], [-1.4, -6.15, 19.0], [-3.3, -8.8, 19.69]], "largest_force_eV_per_A": 0.037}, "notes_on_the_results": {"warnings": ["The joined cell has rearranged, moving an atom of Ge in PtGe by 1.7 Å, and another search could end elsewhere.", "The crystals have begun to react or mix, and the values include that. These atoms have lost at least half of their shortest bonds to their own crystal, and are bonded to the other: 2 Ge of PtGe (from Pt to O)."]}, "run_times": ["structure search with the learned potential PET-MAD and D3 (160 atoms): 280 s on 16 vCPUs (Intel Xeon).", "r²SCAN+rVV10 relaxation of a slab in our DFT code, 5 runs (64 to 160 atoms): 125 to 1,262 s each on 16 vCPUs (AMD EPYC, Intel Xeon).", "r²SCAN+rVV10 single point of a slab in our DFT code, 5 runs (64 to 160 atoms): 56 to 1,328 s each on 16 vCPUs (Intel Xeon)."]}